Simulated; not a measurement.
{"formula": "Ru2Si", "space_group": "Cm", "property": "Bader charges", "method": {"name": "r²SCAN, with Bader's analysis of the density", "program": "our DFT code", "known_error": "In our tests on over 100 crystals, our DFT code's and VASP's mean charges of an element differed by 0.01 e in the median, and by about 0.3 e at most, in perchlorates, where our DFT code's match a calculation with all the electrons."}, "notes": ["Sites are numbered by element in the order of the structure's list, and are given only where an element's atoms differ by 0.05 e or more.", "A Bader charge is not an oxidation state: in a salt it's usually smaller, and in an alloy it also counts how the atoms share the space.", "Our own script averages the atoms' charges, and gives any maximum of the density on a bond between two like atoms of a non-metal or metalloid to those atoms.", "Electrons between the atoms, as in an electride, count as an atom's unless the density has a maximum there."], "caution": "The crystal's structure or ground state is in some doubt; see the notes after the results.", "structure": {"cell": {"a": 9.321, "b": 2.811, "c": 6.104, "beta": 96.69}, "sites": [["Ru", "2a", 0, 0, 0], ["Ru", "2a", 0.0904, 0, 0.5899], ["Ru", "2a", 0.3583, 0, 0.2962], ["Ru", "2a", 0.7274, 0, 0.9222], ["Si", "2a", 0.3804, 0, 0.6923], ["Si", "2a", 0.6385, 0, 0.2853]], "relaxed_in": "r²SCAN", "starting_structure": "a calculated one from the Alexandria database"}, "values": {"mean_charges_e": {"Ru": -0.33, "Si": 0.67}, "charges_of_unlike_sites_e": {"Ru1": -0.34, "Ru2": -0.41, "Ru3": -0.36, "Ru4": -0.22, "Si1": 0.64, "Si2": 0.69}, "mean_basin_volumes_Å3": {"Ru": 14.7, "Si": 10.3}}, "ground_state": {"method": "r²SCAN", "program": "our DFT code", "energy_above_hull_meV_per_atom": 94, "magnetic_order": "none"}, "notes_on_the_results": {"notes": ["The remaining notes are on the crystal's structure and ground state.", "Another structure of this formula, one from the Materials Project in space group Pnma, lies 54 meV per atom below the crystal."]}, "run_times": {"this_property": ["Our DFT code, r²SCAN single point with Bader charges (6 atoms, 1,152 k-points): 65 s on 4 vCPUs (Intel Xeon)."]}}